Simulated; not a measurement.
{"material": "amorphous Si₈₆Ca₈B₆ oxynitride with 79% N", "family": "silicate glasses and oxynitrides", "design": {"base": "Si", "second": "B", "second_percent": 6, "third": "Ca", "third_percent": 8, "fourth": null, "fourth_percent": 0, "nitrogen": 79}, "nominal_atomic_percent": {"B": 2.55, "Ca": 3.4, "N": 45.45, "O": 12.08, "Si": 36.52}, "method": "One cell of this glass, which learned potentials quenched from the melt and DFT then relaxed. One cell's values scatter about the glass's. Springs kept the hot anions from pairing. So fast a quench leaves more disorder than a real glass has, and the composition may really crystallise or unmix. VASP then calculated the cells in r²SCAN+rVV10 at one k-point, without spin. A cell counts as relaxed if no force is over 0.15 eV/Å. A learned potential proposes how the ions follow a strain or a field, and directions in which it slides are pinned. That can leave one cell's modulus a fifth too high. The moduli are Voigt's averages, an upper bound. Neighbours are counted within 1.32 times the cation's usual distance to its three nearest anions, and their means are over the cations. The mean bond length averages each kind of bond's median. The formation energy is from the elements' crystals and molecules, whose runs had their own cutoff and k-meshes, with no correction. The electrons' responses are plain r²SCAN's. The spectrum is of independent electrons on a finer mesh, with the empty bands raised by HSE06's shift. Tauc's line is fitted where α is 30,000 to 200,000 per cm, and no gap is given where it ends well below the cells' lowest transitions. The index is at 633 nm, from ε∞ in a finite field, with that spectrum's dispersion.", "check_against_measurements": {"summary": "Against measurements on dense films and bulk glasses of oxides and oxynitrides, this method's mean error, and its root-mean-square error in a change, were: density 1% low and 5% (45 cases); Young's modulus 18% low and 21% (29 cases); index 1% high and 3% (34 cases); dielectric constant κ 3% low and 37% (76 cases); Tauc gap 13% low and 23% (31 cases, and 1 with no value). Over amorphous materials of all sorts, they were 1% high and 2% for 50 bond lengths, and 1% high and 13% for 53 coordination numbers. No formation energy or thermal conductivity was compared.", "properties": {"density": {"bar": "met", "least_change_taken_as_resolved": "12%"}, "Young's modulus": {"bar": "missed, with an error in a change of 21% (23% among films), against a bar of 11% and 64% for predicting no change", "least_change_taken_as_resolved": "26%"}, "refractive index": {"bar": "missed, with an error in a change of 4.1% among films, against a bar of 3.5% and 19% for predicting no change", "least_change_taken_as_resolved": "7%"}, "dielectric constant κ": {"bar": "missed, with an error in a change of 37% (45% among films), against a bar of 15% and 90% for predicting no change", "least_change_taken_as_resolved": "45%"}, "Tauc gap": {"bar": "missed, with an error in a change of 23%, against a bar of 9% and 39% for predicting no change", "least_change_taken_as_resolved": "26%"}, "mean bond length": {"bar": "missed, with an error in a change of 2.7% among films, against a bar of 2% and 22% for predicting no change", "least_change_taken_as_resolved": "4%"}, "mean coordination number": {"bar": "missed, with an error in a change of 13% (15% among films), against a bar of 10% and 69% for predicting no change", "least_change_taken_as_resolved": "17%"}}}, "atoms_in_the_cell": {"B": 3, "Ca": 3, "N": 45, "O": 12, "Si": 36}, "density_g_per_cm3": 2.816, "youngs_modulus_gpa": 180.249, "mean_coordination": 4.095, "mean_bond_length_angstrom": 1.797, "formation_energy_ev_per_atom": -1.468, "bulk_modulus_gpa": 119.674, "shear_modulus_gpa": 72.159, "failures": [], "structure_from_the_learned_potential": {"cubic_cell_side_angstrom": 10.547, "positions_angstrom": {"B": [[5.974, 0.42, 1.228], [8.137, 6.915, 4.314], [9.033, 1.48, 8.651]], "Ca": [[4.948, 8.039, 3.142], [2.733, 1.639, 0.113], [10.06, 6.175, 6.973]], "N": [[7.315, 9.965, 6.588], [3.185, 4.179, 7.169], [0.657, 2.188, 0.882], [6.543, 3.219, 0.283], [2.272, 4.609, 1.752], [9.556, 10.35, 0.75], [1.601, 6.135, 6.283], [6.059, 1.344, 2.369], [6.829, 6.774, 4.433], [10.448, 4.031, 2.95], [4.624, 3.944, 2.002], [8.565, 4.687, 0.993], [6.919, 9.922, 1.08], [3.653, 6.827, 8.162], [2.975, 1.671, 8.381], [5.451, 8.304, 9.9], [2.495, 2.224, 2.919], [10.248, 8.867, 2.587], [7.202, 3.755, 3.181], [9.749, 0.174, 5.706], [5.106, 5.751, 6.157], [0.341, 8.533, 10.127], [0.419, 1.004, 3.428], [8.005, 7.763, 1.184], [8.052, 4.279, 8.693], [5.559, 8.377, 6.879], [7.327, 1.611, 4.972], [6.096, 5.737, 9.446], [7.928, 8.914, 9.062], [0.724, 8.884, 4.932], [8.938, 2.133, 9.898], [1.155, 5.756, 8.915], [2.0, 9.937, 6.763], [8.273, 10.176, 3.381], [3.422, 7.735, 5.194], [3.196, 4.781, 4.393], [9.43, 6.89, 4.46], [5.658, 3.153, 8.099], [3.951, 3.813, 9.875], [0.086, 6.35, 1.09], [7.63, 6.772, 7.231], [9.096, 6.509, 9.588], [7.428, 4.255, 6.011], [8.301, 1.916, 7.482], [1.382, 6.595, 3.436]], "O": [[8.789, 2.184, 1.94], [1.805, 10.291, 1.547], [3.316, 9.786, 9.249], [4.471, 0.186, 6.732], [2.907, 10.142, 4.016], [4.902, 0.45, 0.325], [5.718, 10.028, 4.417], [3.915, 6.273, 0.327], [9.834, 0.319, 8.568], [3.914, 8.849, 1.404], [10.131, 8.632, 7.566], [5.153, 3.231, 5.082]], "Si": [[8.14, 3.582, 10.272], [2.035, 0.552, 3.037], [4.723, 6.797, 9.531], [6.797, 3.243, 4.771], [7.7, 5.947, 8.77], [3.188, 0.143, 7.82], [0.867, 5.403, 2.26], [4.37, 7.216, 6.642], [0.153, 7.714, 3.792], [2.421, 9.168, 5.255], [0.741, 2.518, 2.525], [4.3, 9.444, 10.536], [0.332, 6.731, 9.936], [5.66, 4.012, 9.602], [9.92, 10.343, 3.989], [7.197, 8.498, 7.505], [8.475, 9.399, 1.847], [4.166, 4.382, 5.765], [2.343, 5.685, 7.74], [3.629, 4.727, 0.738], [7.284, 3.322, 7.503], [6.762, 5.908, 5.917], [6.092, 3.069, 1.948], [9.662, 9.294, 9.081], [6.845, 0.549, 3.707], [8.243, 0.792, 6.21], [5.677, 9.878, 6.083], [7.017, 8.627, 10.502], [3.23, 3.789, 2.987], [3.845, 3.057, 8.247], [8.935, 6.348, 0.747], [9.71, 1.504, 0.718], [8.788, 3.761, 2.433], [2.329, 6.224, 4.81], [0.295, 9.645, 6.472], [0.442, 9.432, 1.093]]}}, "structure_relaxed_by_dft": {"cubic_cell_side_angstrom": 10.54, "positions_angstrom": {"B": [[5.972, 0.42, 1.227], [8.118, 6.915, 4.26], [9.039, 1.49, 8.623]], "Ca": [[4.945, 8.092, 3.166], [2.767, 1.661, 0.158], [10.052, 6.169, 6.962]], "N": [[7.292, 9.986, 6.615], [3.184, 4.157, 7.153], [0.676, 2.183, 0.892], [6.554, 3.21, 0.279], [2.277, 4.603, 1.758], [9.557, 10.34, 0.716], [1.598, 6.104, 6.268], [6.052, 1.342, 2.369], [6.809, 6.777, 4.409], [10.445, 4.033, 2.944], [4.61, 3.898, 1.983], [8.562, 4.685, 0.994], [6.909, 9.909, 1.089], [3.646, 6.804, 8.161], [2.974, 1.669, 8.415], [5.436, 8.301, 9.886], [2.502, 2.216, 2.944], [10.238, 8.878, 2.588], [7.203, 3.747, 3.17], [9.726, 0.154, 5.691], [5.099, 5.743, 6.155], [0.361, 8.534, 10.111], [0.429, 1.009, 3.445], [8.001, 7.757, 1.186], [8.042, 4.283, 8.687], [5.558, 8.369, 6.863], [7.323, 1.616, 4.966], [6.088, 5.735, 9.432], [7.92, 8.903, 9.069], [0.721, 8.847, 4.957], [8.96, 2.136, 9.871], [1.156, 5.744, 8.904], [1.977, 9.935, 6.781], [8.262, 10.17, 3.374], [3.41, 7.731, 5.215], [3.198, 4.787, 4.383], [9.415, 6.85, 4.415], [5.655, 3.138, 8.094], [3.956, 3.816, 9.862], [0.09, 6.343, 1.079], [7.622, 6.778, 7.216], [9.097, 6.502, 9.578], [7.421, 4.263, 6.0], [8.316, 1.938, 7.459], [1.388, 6.607, 3.422]], "O": [[8.792, 2.182, 1.914], [1.811, 10.275, 1.567], [3.29, 9.768, 9.25], [4.442, 0.187, 6.737], [2.905, 10.126, 4.04], [4.896, 0.447, 0.32], [5.706, 10.036, 4.427], [3.921, 6.262, 0.34], [9.83, 0.316, 8.523], [3.914, 8.851, 1.412], [10.103, 8.609, 7.567], [5.151, 3.23, 5.057]], "Si": [[8.154, 3.577, 10.262], [2.042, 0.549, 3.059], [4.713, 6.786, 9.526], [6.798, 3.246, 4.763], [7.693, 5.954, 8.762], [3.161, 0.146, 7.834], [0.871, 5.405, 2.256], [4.363, 7.209, 6.649], [0.143, 7.709, 3.786], [2.406, 9.156, 5.281], [0.745, 2.515, 2.537], [4.287, 9.439, 10.526], [0.339, 6.734, 9.919], [5.671, 4.011, 9.593], [9.903, 10.343, 3.976], [7.189, 8.5, 7.509], [8.473, 9.396, 1.839], [4.165, 4.377, 5.752], [2.338, 5.66, 7.725], [3.627, 4.717, 0.739], [7.278, 3.325, 7.493], [6.749, 5.917, 5.897], [6.096, 3.06, 1.938], [9.65, 9.298, 9.098], [6.839, 0.55, 3.706], [8.236, 0.798, 6.208], [5.664, 9.885, 6.098], [7.0, 8.618, 10.501], [3.231, 3.779, 2.992], [3.847, 3.049, 8.242], [8.928, 6.339, 0.745], [9.725, 1.508, 0.696], [8.789, 3.756, 2.427], [2.326, 6.232, 4.799], [0.273, 9.635, 6.48], [0.453, 9.424, 1.087]]}}, "run_times": ["melt and quench on the learned potential PET-MAD-S 1.6 (with VASP's single points, to correct its pressure), 6 runs (97 to 101 atoms): 5,978 to 6,416 s each on 4 vCPUs (AMD EPYC).", "r²SCAN+rVV10 relaxation in VASP, 6 runs (97 to 101 atoms): 273 to 536 s each on 16 vCPUs (AMD EPYC, Intel Xeon).", "r²SCAN response to a field in VASP, 4 runs (99 to 101 atoms): 487 to 1,328 s each on 16 vCPUs (AMD EPYC, Intel Xeon).", "r²SCAN+rVV10 force constants in VASP, 4 runs (99 to 101 atoms): 453 to 525 s each on 16 vCPUs (AMD EPYC, Intel Xeon).", "r²SCAN+rVV10 elastic constants in VASP, 6 runs (97 to 101 atoms): 469 to 1,109 s each on 16 vCPUs (AMD EPYC, Intel Xeon).", "HSE06 levels in VASP, 4 runs (99 to 101 atoms): 77 to 128 s each on 16 vCPUs (AMD EPYC, Intel Xeon).", "r²SCAN optical spectrum in VASP, 4 runs (99 to 101 atoms): 445 to 676 s each on 16 vCPUs (AMD EPYC, Intel Xeon)."]}